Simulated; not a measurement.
{"defect": "a vacancy of O", "place": "1.6 Å into the amorphous SiO₂ from interface 2, the first interface of SiO₂ with HfO₂", "stack": "HfO₂/SiO₂ on Si(001)", "series": ["the O vacancy in a stack of HfO₂/SiO₂ on Si(001), by its depth at interface 2, the first interface of SiO₂ with HfO₂"], "model": "The clean cell has 289 atoms and is 10.9 × 10.9 Å in the plane. It repeats 16 Å of Si, 6 Å of amorphous SiO₂, 10 Å of amorphous HfO₂ and 6 Å of amorphous SiO₂, with no vacuum. The cell is a periodic stack of 16 Å of Si(001), at its own r²SCAN lattice in the plane, and 10 Å of amorphous HfO₂, of about 9.5 g/cm³, with 6 Å of amorphous SiO₂ between them on each side. The channel's two faces have 24 Si–O and 4 Si–H bonds, and 2 Si–Si between their own atoms. The film has just enough oxygen to close every shell. The learned potentials NEP89 and PET-MAD melted the film and cooled it over about 160 ps, with restraints that kept the faces' chosen bonds, the layers and a small dipole, and kept it from crystallising. It was chosen from several such quenches for a clean gap and a weak field in the channel, in r²SCAN. r²SCAN made and undid 24 defects in it, to let it settle, and relaxed its atoms and its period. A real interface has many local structures, and this is only one model.", "method": "Plane-wave PAW DFT in our DFT code, with waves that fade out about a cutoff of 510 eV and end at 561, the one k-point (¼, ¼, ¼) and 0.01 eV of Gaussian smearing. The meta-GGA r²SCAN and the screened hybrid HSE06 each relaxed all the atoms, at a fixed lattice. The learned potential PET-MAD, which knows no charge, relaxed 48 starts near this site and proposed 12 forms. Rough neutral single points, and then the relaxed states' orbitals, suggested which charges could be stable with the Fermi level between about -1.6 and 2.7 eV on HSE06's scale below. No charge past ±4 was tried, nor past ±2 in a cell that differs from the clean one only by an O atom or an added H. r²SCAN relaxed the likeliest forms, and some that were built by rule, with the charge +2 or 0. In each charge that it held, it also relaxed any new form among the lowest two that another learned potential found from those forms and 32 or more distortions. That search had two rounds, whose starts and forms are counted together, repeats included. The second had more and other distortions, and handed up to twice as many forms to r²SCAN. HSE06 relaxed the lowest of them and further starts, with the charge 0. Each charge's lowest state was then solved again, in every functional, with a free spin and a search for lower electronic states. A charge counts only if it stays at the defect. Its periodic images are removed by this study's own solution of Komsa and Pasquarello's model, with a Gaussian charge and a fitted dipole between layers of calculated permittivity, lined up at the far atoms. As a check, HSE06 relaxed each state again in a cell of twice the area, without that search. A layer's band edges are calculated apart, in the same functional on a k-mesh, and lined up by the potential at its inner atoms. They are the bulk material's, and lack a thin layer's confinement, though a monolayer's are those of the lone sheet. A crystal's have r²SCAN's shift from spin–orbit coupling, which nothing else has, and a glass's lie in the tails of its bands. No energy has vibrations or temperature.", "known_errors": "Against 10 measured levels of dangling bonds at Si and SiC under SiO₂, HSE06 was 0.58 eV off on average (28% of the gap). That failed our check, as it did no better between like cases than predicting no change. On Si its +1/0 levels were on average 0.31 eV too low (28%), and its 0/−1 levels 0.13 eV too high (12%). On SiC those of a C adatom over a second-layer C, which may not be the measured centre, were 2.01 eV too high (62%). Against 46 measured levels of main-group defects in bulk crystals, placed in the middle of such stacks' channels, HSE06 gave a value for 43, and was 0.13 eV off on average (7% of the gap). That missed our marks, but beat predicting no change between like cases. Against 24 measured levels of transition metals placed likewise, HSE06 was 0.18 eV off on average (13% of the gap). That passed our check. Against 9 measured levels in insulators, which are less surely assigned, HSE06 gave a value for 7, and was 0.54 eV off on average (8% of the insulator's calculated gap), mostly too low. That missed our marks, but beat predicting no change between like cases. Against 36 measured valence offsets at insulators, HSE06 was 0.73 eV off on average (36% of their size), mostly too low. That missed our marks, but beat predicting no change between like cases. HSE06's isotropic hyperfine couplings were a median of 22% from 9 measured ones. That missed our marks, but beat predicting no change between like cases. This stack's HSE06 barrier for holes from Si into amorphous SiO₂, as a mean over its interfaces, is 0.61 eV (14%) under the median of 4 laboratories' measurements. This stack's HSE06 barrier for holes from amorphous HfO₂ into amorphous SiO₂, as a mean over its interfaces, is 0.54 eV (53%) under the median of 2 laboratories' measurements. This stack's HSE06 barrier for electrons from the valence edge of Si into amorphous SiO₂, as a mean over its interfaces, is 0.63 eV (15%) under the median of 2 laboratories' measurements. A 4×4 k-mesh moved r²SCAN's formation energies of seven defects by up to 0.03 eV (about 1%) in a stack on Si that is 12 Å wide, and a Si vacancy's by 0.18 eV (about 5%) in one of 11 Å. The search for forms had one round unless the method says two, and it can miss a lower one, above all in a glass. After one round, a harder search put some charge over 0.1 eV lower in r²SCAN in 18 of 70 random defects, by 0.55 eV on average (19% of those formation energies) and up to 1.3. After two, a third round did so in 8 of 50 others, by 0.47 eV on average (23% of those formation energies) and up to 1.0. A state with fewer than two unpaired electrons had our DFT code's light search for lower electronic states, and its standard one lowered none of 180 such states. In 139 defects, VASP's r²SCAN levels on the same structures differed by 0.02 eV on average (0.8% of the first layer's HSE06 gap).", "notes": ["Other charges were tried only in r²SCAN, which gave none that HSE06 took up. This cell can't show a shallow level.", "The defect may have further levels in its own layer's wider gap, since a charge whose orbital lies in the bands of Si can't be kept on it here."], "conventions": "Edges, levels and orbitals count from each functional's own valence edge of Si, where that layer comes nearest to the defect. A formation energy has the Fermi level there, and exchanges atoms with O₂ molecules. Atoms keep their numbers in the clean stack. The near atoms' places count from the defect's centre, with z across the layers. Each is at its periodic image nearest that, so a bond may cross the cell's edge. An IAO charge is an atom's charge in our DFT code's intrinsic atomic orbitals.", "the_site_in_the_clean_stack_in_HSE06": {"atoms": [{"atom": "O262", "bonds_angstrom": ["Si 1.602", "Si 1.631"], "bond_angles_degrees": [136.9], "iao_charge": -0.92}], "distances_between_its_neighbours_angstrom": [3.01]}, "band_edges_eV": {"HSE06": {"Si": {"valence": 0.0, "conduction": 1.13}, "amorphous SiO₂": {"valence": -3.61, "conduction": 3.86}, "amorphous HfO₂": {"valence": -3.2, "conduction": 2.36}}, "HISS": {"Si": {"valence": 0.0, "conduction": 1.41}, "amorphous SiO₂": {"valence": -4.12, "conduction": 4.42}, "amorphous HfO₂": {"valence": -3.63, "conduction": 2.73}}, "TASK": {"Si": {"valence": 0.0, "conduction": 1.0}, "amorphous SiO₂": {"valence": -3.37, "conduction": 5.13}, "amorphous HfO₂": {"valence": -2.93, "conduction": 2.39}}, "r²SCAN": {"Si": {"valence": 0.0, "conduction": 0.76}, "amorphous SiO₂": {"valence": -3.02, "conduction": 3.34}, "amorphous HfO₂": {"valence": -2.68, "conduction": 1.77}}, "G₀W₀ from HSE06, in the bulk crystal, on HSE06's scale, with no like correction to the defect's levels": {"known_error": "G₀W₀'s edges aren't shown to be better than the hybrids'. It has no vertex terms or vibrations, its gap of Si is 1.41 eV, or 26% over the 1.12 measured at room temperature, and a start from r²SCAN made seven crystals' gaps 6 to 15% narrower.", "Si": {"valence": -0.55, "conduction": 0.86}}}, "lowest held charges as the Fermi level rises through the gap of Si": {"HSE06": ["0"], "HISS": ["0"], "TASK": ["0"], "r²SCAN": ["0"]}, "charge_states": [{"charge": "0", "formation_energy_eV": {"HSE06": 5.16, "HISS": 5.59, "r²SCAN": 5.32}, "in_HSE06": {"net_spin_moment_mu_B": 0, "atoms": [{"atom": "Si189", "bonds_angstrom": {"O156": 1.61, "O121": 1.635, "O163": 1.704, "Si138": 2.38}, "bond_angles_degrees": [88.2, 109.1, 111.6, 113.3, 114.9, 116.8], "iao_charge": 1.29, "iao_charge_in_the_clean_stack": 1.79}, {"atom": "Si138", "bonds_angstrom": {"O289": 1.606, "O164": 1.609, "O201": 1.649, "Si189": 2.38}, "bond_angles_degrees": [99.5, 103.0, 107.6, 108.5, 117.2, 121.6], "iao_charge": 1.42, "iao_charge_in_the_clean_stack": 1.8}, {"atom": "O259", "bonds_angstrom": {"Hf260": 1.911, "Hf253": 1.957}, "bond_angles_degrees": [133.3], "iao_charge": -0.71, "iao_charge_in_the_clean_stack": -0.85}], "distances_across_the_defect_angstrom": {"Si189–Si138": 2.38}, "new_bonds_angstrom": {"Si138–Si189": 2.38, "O163–Si189": 1.7}, "broken_bonds_angstrom": {"Si189–O259": 3.17}, "largest_move_of_a_host_atom_angstrom": {"within 5 Å": 1.23, "beyond": 0.38}, "localised_orbitals": [{"eV": -3.02, "spin": "both", "filling": 1.0, "share_on_the_near_atoms": 0.65, "largest_shares": {"Si189": 0.18, "Si138": 0.13, "O164": 0.12, "O261": 0.07}}], "included_correction_for_periodic_images_eV": 0.0, "near_atoms_angstrom": {"Si189": [0.94, -0.38, 0.39], "Si138": [-1.33, 0.09, -0.12], "O156": [2.01, 0.24, -0.64], "O289": [-1.22, 1.06, -1.4], "O164": [-1.78, 0.76, 1.27], "O121": [1.43, -0.08, 1.92], "O163": [1.24, -2.04, 0.68], "O201": [-2.41, -1.11, -0.46], "O252": [-1.21, -2.49, 1.53], "Si269": [0.04, -3.13, 0.63], "O259": [1.06, 2.48, 1.74], "Si251": [-1.15, 2.35, -2.34], "O242": [-0.19, -3.47, -0.93], "Si254": [3.63, 0.28, -0.91], "O237": [0.15, 3.23, -1.94], "Hf253": [1.23, 1.43, 3.38], "Hf140": [-3.18, -2.27, 0.92], "Hf260": [0.69, 4.32, 1.4]}}, "change of HSE06's formation energy in a cell of twice the area, eV": 0.08, "higher_forms_without_the_electronic_search": {"r²SCAN": [{"eV_higher": 0.04, "net_spin_moment_mu_B": 0, "new_bonds_angstrom": {"Si138–Si189": 2.4}}, {"eV_higher": 1.17, "net_spin_moment_mu_B": 0, "new_bonds_angstrom": {"Si138–Si189": 2.27, "Si138–O259": 1.69, "O163–Si189": 1.69, "O165–Hf274": 2.33, "O190–Hf230": 2.78}, "broken_bonds_angstrom": {"Hf136–O165": 2.91, "Si138–O201": 4.28, "Si189–O259": 2.85}}, {"eV_higher": 1.37, "net_spin_moment_mu_B": 0, "new_bonds_angstrom": {"O121–Hf239": 2.68, "Si138–O241": 1.65, "O156–Hf239": 1.97}, "broken_bonds_angstrom": {"O156–Si189": 3.17, "Hf239–O241": 4.11}}]}}], "to_add_to_HSE06's_formation_energies_eV": {"with O from amorphous SiO₂ that is in equilibrium with the element Si": -4.29}, "charges_tried_and_not_held": {"r²SCAN": {"+2": "a hole lay in the stack's own filled states, wholly or in part"}}, "agreement_of_the_functionals": {"formation_energies_of_one_sign": "1 of 1"}, "run_times": ["r²SCAN relaxation in our DFT code, 10 runs (288 to 289 atoms): 156 to 500 s each on 16 vCPUs (AMD EPYC, Intel Xeon).", "search of the defect's forms with the learned potential PET-MAD, 2 runs (288 atoms): 353 to 418 s each on 16 vCPUs (AMD EPYC).", "r²SCAN single point with a search for lower states in our DFT code, 2 runs (288 to 289 atoms): 184 to 276 s each on 32 vCPUs (AMD EPYC, Intel Xeon).", "r²SCAN rough single points on the proposed forms in our DFT code, 2 runs (288 atoms): 153 to 232 s each on 16 vCPUs (Intel Xeon).", "relaxations with a learned potential, and not DFT, 2 runs (288 atoms): 7 to 13 s each on one shared H100.", "HSE06 relaxation in our DFT code (289 atoms): 481 s on 32 vCPUs (AMD EPYC).", "HSE06 single point with a search for lower states in our DFT code (289 atoms): 74 s on one H100.", "HSE06 relaxation in our DFT code, 4 runs (288 to 578 atoms): 23 to 81 s each on one H200.", "HSE06 single point with a search for lower states in our DFT code (288 atoms): 67 s on one H200.", "HISS single point with a search for lower states in our DFT code, 2 runs (288 to 289 atoms): 93 to 100 s each on one H200.", "TASK single point with a search for lower states in our DFT code, 2 runs (288 to 289 atoms): 215 to 292 s each on 32 vCPUs (AMD EPYC, Intel Xeon)."]}